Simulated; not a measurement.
{"formula": "HfRuGe", "space_group": "P-62m", "property": "Bader charges", "method": {"name": "r²SCAN, with Bader's analysis of the density", "program": "our DFT code", "known_error": "In our tests on over 100 crystals, our DFT code's and VASP's mean charges of an element differed by 0.01 e in the median, and by about 0.3 e at most, in perchlorates, where our DFT code's match a calculation with all the electrons."}, "notes": ["Sites are numbered by element in the order of the structure's list, and are given only where an element's atoms differ by 0.05 e or more.", "A Bader charge is not an oxidation state: in a salt it's usually smaller, and in an alloy it also counts how the atoms share the space.", "Our own script averages the atoms' charges, and gives any maximum of the density on a bond between two like atoms of a non-metal or metalloid to those atoms.", "Electrons between the atoms, as in an electride, count as an atom's unless the density has a maximum there.", "The values leave out spin–orbit coupling.", "The remaining notes are on the crystal's structure and ground state.", "A real form can lie above another if it is made at high pressure or temperature. DFT can also misrank two forms, as r²SCAN puts rutile above anatase, and hcp Co above bcc."], "structure": {"cell": {"a": 6.712, "c": 3.735}, "sites": [["Hf", "3f", 0.4143, 0, 0], ["Ru", "3g", 0.7539, 0, 0.5], ["Ge", "1a", 0, 0, 0], ["Ge", "2d", "1/3", "2/3", 0.5]], "relaxed_in": "r²SCAN", "starting_structure": "a calculated one from the Materials Project"}, "values": {"mean_charges_e": {"Hf": 1.69, "Ru": -0.84, "Ge": -0.85}, "charges_of_unlike_sites_e": {"Ge1": -0.23, "Ge2": -1.16}, "mean_basin_volumes_Å3": {"Hf": 13.3, "Ru": 18.5, "Ge": 16.8}}, "ground_state": {"method": "r²SCAN", "program": "our DFT code", "energy_above_hull_meV_per_atom": 20, "magnetic_order": "none"}, "notes_on_the_results": {"notes": ["The remaining notes are on the crystal's structure and ground state.", "The crystal lies 20 meV per atom above another structure of this formula, one built by analogy with a form of ZrRuGe, in space group Ima2."]}, "run_times": {"this_property": ["Our DFT code, r²SCAN single point with Bader charges (9 atoms, 832 k-points): 27 s on 4 vCPUs (AMD EPYC)."]}}